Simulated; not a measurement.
{"formula": "FeRh2Se4", "space_group": "C2/m", "property": "magnetic ordering temperature, exchange couplings and magnons", "method": {"name": "r²SCAN linear response, with a classical Monte Carlo", "program": "The DFT code and UppASD 6.0.2"}, "notes": ["These values belong to the calculated collinear order, which may well not be the real one, and another order would have others.", "The spins are turned slightly, with all the electrons free to relax, and the energy is mapped on E = −Σ J e·e over pairs of unit vectors, so a positive J favours parallel spins.", "The model leaves out anisotropy, which can hold a collinear order against a small gain.", "The Curie–Weiss temperature is much rougher than an ordering temperature, and can have the wrong sign where couplings compete.", "A coupling's neighbours are the number of such pairs that an atom of its first site has, on average.", "With the same couplings, quantum spins S would have mean-field and Curie–Weiss temperatures (S + 1)/S times as large as these classical ones.", "The remaining notes are on the crystal's structure and ground state.", "A non-collinear magnetic order, of which none was calculated, may be lower.", "r²SCAN's large moments can open a gap in a chalcogenide or pnictide of Fe, Co or Ni that is really a metal, as FeSe is, though a real gap may also be over twice as wide.", "r²SCAN can choose the wrong magnetic order, or give one to a crystal that really has none."], "caution": "Some of these results are doubtful; see the notes after them.", "values": {"neel_temperature_K": null, "mean_field_temperature_K": null, "curie_weiss_temperature_K": -150, "model_keeps_the_order": false, "magnon_bandwidth_meV": null, "mean_spins_with_what_they_induce_μB": {"Fe": 3.81}, "chief_couplings": [{"pair": "Fe–Fe", "distance_Å": 3.72, "neighbours": 2, "spins": "parallel", "J_meV": -8.8}, {"pair": "Fe–Fe", "distance_Å": 6.66, "neighbours": 4, "spins": "opposed", "J_meV": -1.7}, {"pair": "Fe–Fe", "distance_Å": 6.73, "neighbours": 4, "spins": "opposed", "J_meV": -1.7}, {"pair": "Fe–Fe", "distance_Å": 7.44, "neighbours": 2, "spins": "parallel", "J_meV": 3.1}, {"pair": "Fe–Fe", "distance_Å": 7.46, "neighbours": 4, "spins": "parallel", "J_meV": 0.8}, {"pair": "Fe–Fe", "distance_Å": 8.49, "neighbours": 4, "spins": "opposed", "J_meV": -5.1}, {"pair": "Fe–Fe", "distance_Å": 11.4, "neighbours": 4, "spins": "opposed", "J_meV": -0.9}]}, "structure": {"cell": {"a": 12.927, "b": 3.718, "c": 6.472, "beta": 120.74}, "sites": [["Fe", "2a", 0, 0, 0], ["Rh", "4i", 0.2559, 0, 0.2649], ["Se", "4i", 0.1329, 0, 0.4599], ["Se", "4i", 0.3676, 0, 0.0354]], "relaxed_in": "r²SCAN", "starting_structure": "a calculated one from the Materials Project"}, "ground_state": {"method": "r²SCAN", "program": "dft", "energy_above_hull_meV_per_atom": 41, "magnetic_order": "antiferromagnetic"}, "notes_on_the_results": {"notes": ["In this calculation it is an insulator, with a gap of 0.13 eV. That is judged on a k-mesh, between whose points so narrow a gap may close.", "All of one atom's couplings add up to: Fe +24.2 meV. In such a sum each counts as positive where it favours this order. The model fades them out between 7 and 14 Å, and each sum is of the faded ones, though the chief couplings are given whole. In the model, parallel spins lie 32 meV per spin above this order, with the structure held.", "Cooled in UppASD, the model ends in a spiral or canted state, 5.0 meV per spin below this order. That gain is 29.1% of the cooled state's energy. In that state the Fe–Fe pairs at 3.72 Å that are parallel in this order have a mean cosine of −0.85, and the Fe–Fe pairs at 6.66 Å that are opposed in this order have a mean cosine of +0.27.", "In a classical Monte Carlo (UppASD) the cooled state orders at 80 K, against 129 K in mean field. Since that state isn't the collinear order that was calculated, neither of its temperatures is given as a value. Couplings from small turns may not hold so far from the calculated order, so they suggest only that turning some spins would lower it.", "The response is on a k-mesh of 135 points, with a smearing of 0.05 eV. The DFT code warned that this smearing is too wide for a gap on that mesh, so the couplings may be far from those at 0 K.", "For Cr, Mn, Fe and Ni, r²SCAN's couplings are usually too strong (judging by Alaei et al., arXiv:2504.15764). Classical spins order too low, which partly hides that in the temperature."]}, "run_times": {"this_property": ["r²SCAN single point (14 atoms, 60 k-points, spin-polarised, light settings): 37 s on 4 vCPUs (AMD EPYC).", "r²SCAN single point with exchange couplings (14 atoms, 135 k-points, spin-polarised): 2.0 min on 16 vCPUs (Intel Xeon).", "UppASD, classical Heisenberg Monte Carlo temperature scan with the model's ground state (2 spins and 88 couplings per cell, supercells of some thousands of spins): 1.9 min on 2 vCPUs (AMD EPYC).", "Together these used 39 vCPU-minutes."]}}